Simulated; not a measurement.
{"material": "amorphous SiO₂/largely crystalline HfO₂ with an oxide layer of 50% In and 50% Nb, at 10.9×10¹⁴ cations/cm²", "family": "thinner and thicker dipole layers between amorphous silica and largely crystalline hafnia", "design": {"dopant": "Nb", "codopant": "In", "share": 50, "cations": 12}, "added_cations_1e14_per_cm2": {"In": 5.44, "Nb": 5.44}, "method": "Learned potentials made this structure. NEP89 quenched the two films, and PET-MAD relaxed them, and then, with every mass set to 25 u, melted the middle of the stack at 5000 K, held it at 3200 K for 4.5 ps, cooled it to 1400 K in 9 ps and then to 100 K, and relaxed it. r²SCAN at 500 eV (PAW, Γ point, dipole correction) then relaxed it for up to 12 steps, towards 0.12 eV/Å. Atoms tagged 0 stayed where the potentials put them, and those tagged 2 moved as one body. The undoped stacks' and crystalline oxides' values were calculated beforehand in the DFT code, with the same PAW files. A threshold shift is the vacuum step of a blank, which is the same stack with a layer of HfO₂, less this stack's. The blank's layer has as many cations as this one. What HSE06 adds to the blank is taken from a blank with eight. No cell was tested for whether bonds still join the silica to the hafnia.", "check_against_measurements": "At this dose the method failed its check. With La, Al and Y, mean shifts from the blank were 0.37 V off, where predicting no shift gives 0.29, though the three came out in the measured order. From the stack with no layer, which wasn't the check's zero, they were 0.20 V off. The measured values were interpolated or scaled from other doses, and the other elements and quantities are unchecked at this one. No measured shift was compared for In. No measured shift was compared for Nb.", "limits": "There is no silicon channel, gate metal or fixed charge, and the layer was put at the interface by hand. The potentials have no explicit long-range electrostatics. PET-MAD's energies favour large dipoles more than r²SCAN's do, so it probably exaggerates differences between layers. The slab's free faces can set its gap. The melt's height is fixed by an assumed volume for each oxide, which the added thickness mostly repeats.", "note": "This is one small glass. Its step scatters from glass to glass by 0.6 to 1.2 V, depending on the layer, so only the mean of many is a prediction. A state's shares are as the DFT code divides it among the atoms, and another division would give other shares.", "zero_of_the_shifts": "The blank only adds HfO₂ to HfO₂, which should shift nothing, yet its vacuum step lies 0.41 ± 0.05 V from that of the stack with no layer, for an unknown cause. So the zero of these shifts is unsure by about that much, and those from the blank were mostly more negative than the measured ones. This layer's mean shift is negative from the blank and positive from the stack with no layer, so the calculation doesn't show which way it moves a threshold.", "threshold_shift_of_all_cells_V": {"mean": -0.185, "standard_error": 0.071, "cells": 127, "mean_from_the_stack_with_no_layer": 0.226}, "r2SCAN": {"vacuum_step_hafnia_less_silica_eV": -1.175, "slab_gap_eV": 3.591, "highest_filled_state_shares": {"O": 0.95, "Si": 0.0, "Hf": 0.04, "Nb": 0.0, "In": 0.0}, "lowest_empty_state_shares": {"O": 0.49, "Si": 0.02, "Hf": 0.02, "Nb": 0.18, "In": 0.29}, "threshold_shift_V": -0.389, "largest_force_left_eV_per_angstrom": 0.089, "dopants": {"In": {"effective_coordination_number": 4.48, "oxygen_bond_angstrom": 2.086, "share_of_its_oxygens_on_Si": 0.21, "share_of_its_oxygens_on_Hf": 0.38}, "Nb": {"effective_coordination_number": 4.57, "oxygen_bond_angstrom": 1.911, "share_of_its_oxygens_on_Si": 0.25, "share_of_its_oxygens_on_Hf": 0.21}}, "Si_O_Si_bridges": 42, "oxygens_on_one_Si": 12, "O_O_bonds": 0}, "structure_from_the_learned_potentials": {"cell_angstrom": [10.5, 10.5, 31.0], "elements": "O O O O O O Si O O O O O Si Si O O Si O O Si O O Si Si O O O Si O Si Si O O O O O Si O O O Si O O Si Si Si O Si Si Si Si Si O O Si Si O O O O O Si O O Si O O O O O O O Hf O Hf Hf O Hf Hf Hf O Hf O O O O O O O Hf Hf O Hf Hf O O O O Hf O O O Hf O O O O Hf O O O O O Hf O O O Hf Hf Hf O Hf O O O Hf Hf O O O O O O O O O O Hf Hf O O O Hf O O O O Nb Nb Nb O O In O O O Nb In O O In In O O O O O O Nb O O O O Nb O In O O In O", "tags": "110111010000111101000011111101010110011010100010111110011111100110000001211121212222122121212111212211212112111221112111122221221122122221211122111111111111111111111111111111111111", "positions_angstrom": [[9.278, 3.531, 11.173], [0.229, 4.17, 13.228], [5.738, 10.232, 6.33], [2.145, 10.164, 13.271], [2.363, 2.98, 14.488], [4.786, 1.262, 10.457], [6.43, 6.566, 7.558], [9.998, 2.42, 17.363], [1.25, 0.537, 7.443], [0.655, 1.933, 5.323], [3.642, 8.702, 6.768], [6.142, 5.999, 9.08], [5.16, 2.204, 11.717], [4.937, 6.536, 10.054], [10.06, 1.315, 9.108], [1.241, 8.215, 11.869], [0.728, 7.141, 7.959], [2.271, 1.836, 9.472], [9.621, 7.134, 5.413], [8.644, 1.46, 8.298], [10.139, 5.967, 7.717], [3.02, 0.403, 5.65], [2.979, 4.526, 11.581], [7.988, 9.153, 13.995], [4.064, 8.584, 12.799], [9.204, 9.724, 13.113], [0.876, 7.34, 9.534], [0.864, 2.448, 18.262], [0.461, 9.756, 5.218], [1.621, 4.344, 14.06], [0.999, 1.764, 8.48], [3.897, 5.469, 10.672], [2.16, 6.698, 7.307], [1.469, 4.264, 10.949], [6.652, 2.898, 11.516], [4.944, 6.432, 6.844], [1.363, 0.512, 5.827], [7.795, 2.464, 9.239], [6.718, 8.975, 13.022], [7.773, 0.113, 8.072], [3.479, 0.733, 9.669], [8.379, 9.39, 5.901], [0.372, 2.327, 19.846], [7.14, 9.61, 6.958], [4.124, 10.233, 6.708], [3.674, 7.267, 7.479], [5.255, 1.42, 13.115], [10.28, 2.947, 6.308], [10.489, 4.516, 11.654], [5.507, 7.926, 12.738], [0.081, 7.559, 10.914], [8.076, 2.468, 10.838], [3.359, 9.886, 20.036], [0.056, 8.493, 7.364], [9.87, 8.713, 5.911], [1.759, 9.768, 11.748], [9.401, 8.71, 10.77], [10.082, 6.098, 11.445], [3.9, 3.224, 11.794], [5.561, 6.887, 14.001], [8.428, 0.908, 11.263], [9.252, 5.818, 6.361], [8.962, 2.128, 6.846], [5.702, 7.279, 11.265], [9.438, 10.168, 11.576], [9.746, 4.379, 5.717], [3.961, 7.389, 9.074], [6.796, 8.162, 7.622], [7.65, 5.815, 6.766], [4.055, 0.388, 8.201], [0.745, 3.134, 7.623], [2.828, 10.028, 10.556], [5.14, 6.752, 24.252], [10.182, 7.502, 19.901], [1.654, 0.626, 20.442], [5.142, 5.754, 20.549], [5.139, 2.868, 25.725], [6.845, 8.433, 21.663], [3.389, 4.164, 25.355], [3.376, 10.148, 17.747], [1.64, 2.869, 25.728], [6.891, 9.415, 25.353], [10.39, 0.385, 23.967], [6.889, 2.914, 23.771], [8.451, 8.282, 17.809], [5.142, 8.12, 25.723], [5.139, 0.061, 25.777], [5.176, 1.393, 16.285], [3.388, 2.914, 23.771], [8.622, 5.808, 20.273], [3.39, 9.415, 25.353], [7.689, 2.292, 15.929], [6.887, 4.164, 25.355], [10.411, 3.319, 21.66], [1.564, 9.578, 21.803], [1.472, 1.767, 22.131], [3.39, 0.386, 23.964], [1.69, 4.343, 21.951], [8.638, 6.751, 24.253], [10.393, 8.165, 23.767], [10.321, 10.076, 19.928], [3.36, 1.833, 20.422], [10.39, 9.412, 25.354], [8.659, 4.371, 21.855], [3.391, 5.637, 23.966], [6.697, 1.911, 20.058], [6.719, 7.16, 20.002], [1.639, 6.75, 24.251], [8.727, 1.862, 21.898], [6.581, 6.726, 16.662], [4.121, 5.18, 17.192], [8.64, 8.12, 25.724], [8.639, 0.061, 25.782], [6.95, 3.219, 21.644], [3.53, 7.12, 20.217], [1.692, 3.75, 17.792], [10.39, 2.912, 23.773], [5.061, 0.582, 20.6], [10.258, 8.574, 21.643], [3.411, 3.271, 21.734], [10.455, 4.892, 20.233], [5.141, 1.501, 24.253], [3.391, 8.164, 23.768], [1.639, 5.31, 25.778], [5.139, 5.31, 25.78], [1.783, 5.815, 20.427], [1.639, 1.501, 24.255], [8.641, 2.87, 25.728], [4.734, 8.806, 17.44], [3.445, 4.635, 20.141], [8.636, 5.31, 25.781], [6.888, 5.637, 23.966], [1.584, 7.067, 22.029], [6.893, 8.165, 23.768], [1.639, 8.119, 25.722], [6.892, 0.389, 23.965], [1.64, 0.06, 25.781], [3.328, 8.468, 21.644], [10.388, 4.164, 25.357], [5.168, 4.324, 21.987], [5.216, 6.997, 22.15], [8.612, 7.065, 22.004], [8.642, 1.502, 24.256], [10.387, 5.637, 23.967], [10.237, 1.246, 14.879], [2.71, 10.193, 15.832], [1.635, 6.343, 18.41], [5.158, 6.016, 15.648], [0.023, 8.534, 18.187], [8.686, 6.82, 16.343], [4.819, 0.878, 18.59], [1.293, 5.183, 15.398], [8.434, 0.54, 20.189], [10.155, 10.108, 17.102], [2.656, 5.155, 13.063], [0.002, 7.398, 16.643], [9.052, 0.794, 16.177], [6.486, 8.406, 18.278], [3.321, 6.899, 15.626], [8.536, 9.59, 21.824], [8.486, 3.896, 17.172], [3.059, 8.626, 14.525], [0.46, 0.204, 11.428], [7.78, 10.216, 15.213], [8.771, 5.169, 15.587], [5.077, 9.535, 21.964], [6.879, 4.688, 20.186], [6.66, 9.756, 19.993], [6.289, 1.796, 17.755], [1.828, 1.14, 18.239], [7.911, 0.765, 18.008], [8.728, 5.665, 18.198], [5.526, 4.381, 14.965], [2.298, 5.414, 17.01], [1.789, 8.94, 18.228], [1.757, 1.109, 14.662], [8.404, 7.771, 14.718], [5.217, 1.824, 22.187], [5.943, 2.402, 14.696], [6.482, 3.585, 17.834]]}, "structure_after_r2SCAN": {"cell_angstrom": [10.5, 10.5, 31.0], "elements": "O O O O O O Si O O O O O Si Si O O Si O O Si O O Si Si O O O Si O Si Si O O O O O Si O O O Si O O Si Si Si O Si Si Si Si Si O O Si Si O O O O O Si O O Si O O O O O O O Hf O Hf Hf O Hf Hf Hf O Hf O O O O O O O Hf Hf O Hf Hf O O O O Hf O O O Hf O O O O Hf O O O O O Hf O O O Hf Hf Hf O Hf O O O Hf Hf O O O O O O O O O O Hf Hf O O O Hf O O O O Nb Nb Nb O O In O O O Nb In O O In In O O O O O O Nb O O O O Nb O In O O In O", "tags": "110111010000111101000011111101010110011010100010111110011111100110000001211121212222122121212111212211212112111221112111122221221122122221211122111111111111111111111111111111111111", "positions_angstrom": [[9.294, 3.615, 11.177], [0.211, 4.294, 13.264], [5.738, 10.232, 6.33], [2.169, 10.249, 13.34], [2.284, 3.062, 14.559], [4.808, 1.357, 10.43], [6.43, 6.566, 7.558], [9.788, 2.554, 17.507], [1.25, 0.537, 7.443], [0.655, 1.933, 5.323], [3.642, 8.702, 6.768], [6.142, 5.999, 9.08], [5.186, 2.266, 11.717], [4.945, 6.556, 10.067], [10.064, 1.302, 9.103], [1.289, 8.295, 11.872], [0.728, 7.141, 7.959], [2.276, 1.855, 9.46], [9.621, 7.134, 5.413], [8.644, 1.46, 8.298], [10.139, 5.967, 7.717], [3.02, 0.403, 5.65], [2.991, 4.567, 11.632], [7.988, 9.263, 14.046], [4.117, 8.674, 12.923], [9.231, 9.796, 13.169], [0.878, 7.381, 9.53], [0.662, 2.583, 18.388], [0.461, 9.756, 5.218], [1.595, 4.449, 14.115], [0.999, 1.764, 8.48], [3.929, 5.481, 10.706], [2.16, 6.698, 7.307], [1.481, 4.323, 10.996], [6.668, 2.972, 11.498], [4.944, 6.432, 6.844], [1.363, 0.512, 5.827], [7.826, 2.482, 9.247], [6.768, 8.976, 13.036], [7.773, 0.113, 8.072], [3.504, 0.78, 9.673], [8.379, 9.39, 5.901], [0.17, 2.538, 19.975], [7.14, 9.61, 6.958], [4.124, 10.233, 6.708], [3.674, 7.267, 7.479], [5.318, 1.459, 13.101], [10.28, 2.947, 6.308], [10.497, 4.602, 11.682], [5.528, 7.954, 12.782], [0.121, 7.641, 10.926], [8.103, 2.535, 10.848], [3.116, 10.098, 20.197], [0.056, 8.493, 7.364], [9.87, 8.713, 5.911], [1.803, 9.849, 11.806], [9.454, 8.808, 10.803], [10.111, 6.188, 11.464], [3.902, 3.254, 11.851], [5.59, 6.875, 14.005], [8.473, 0.992, 11.313], [9.252, 5.818, 6.361], [8.962, 2.128, 6.846], [5.66, 7.348, 11.278], [9.48, 10.25, 11.633], [9.746, 4.379, 5.717], [3.961, 7.389, 9.074], [6.796, 8.162, 7.622], [7.65, 5.815, 6.766], [4.055, 0.388, 8.201], [0.745, 3.134, 7.623], [2.878, 10.104, 10.617], [4.877, 7.015, 24.41], [10.096, 7.654, 20.075], [1.415, 0.84, 20.612], [4.872, 5.97, 20.714], [4.876, 3.131, 25.883], [6.591, 8.662, 21.816], [3.126, 4.427, 25.513], [3.141, 10.266, 17.92], [1.377, 3.132, 25.886], [6.628, 9.678, 25.511], [10.127, 0.648, 24.125], [6.626, 3.177, 23.929], [8.275, 8.41, 18.004], [4.879, 8.383, 25.881], [4.876, 0.323, 25.935], [5.082, 1.449, 16.293], [3.124, 3.176, 23.928], [8.349, 5.993, 20.434], [3.127, 9.677, 25.511], [7.598, 2.446, 15.996], [6.624, 4.427, 25.513], [10.157, 3.54, 21.805], [1.321, 9.819, 21.982], [1.215, 2.018, 22.283], [3.127, 0.649, 24.121], [1.422, 4.597, 22.095], [8.374, 7.013, 24.411], [10.13, 8.428, 23.925], [10.08, 10.257, 20.088], [3.108, 2.051, 20.584], [10.127, 9.675, 25.512], [8.389, 4.592, 22.004], [3.128, 5.9, 24.124], [6.469, 2.083, 20.212], [6.483, 7.356, 20.16], [1.376, 7.013, 24.409], [8.48, 2.089, 22.046], [6.436, 6.903, 16.73], [4.047, 5.234, 17.243], [8.377, 8.382, 25.882], [8.376, 0.324, 25.94], [6.68, 3.43, 21.788], [3.262, 7.344, 20.4], [1.548, 3.816, 17.846], [10.127, 3.175, 23.931], [4.811, 0.816, 20.738], [10.03, 8.786, 21.804], [3.14, 3.51, 21.884], [10.187, 5.077, 20.37], [4.878, 1.764, 24.41], [3.128, 8.426, 23.926], [1.376, 5.573, 25.936], [4.876, 5.573, 25.938], [1.497, 6.054, 20.566], [1.376, 1.763, 24.413], [8.378, 3.132, 25.886], [4.55, 8.988, 17.613], [3.183, 4.855, 20.297], [8.373, 5.573, 25.939], [6.625, 5.899, 24.123], [1.321, 7.31, 22.199], [6.63, 8.428, 23.926], [1.376, 8.382, 25.88], [6.629, 0.651, 24.123], [1.377, 0.323, 25.938], [3.085, 8.699, 21.812], [10.126, 4.427, 25.515], [4.904, 4.564, 22.154], [4.959, 7.247, 22.302], [8.366, 7.29, 22.137], [8.378, 1.765, 24.414], [10.124, 5.9, 24.125], [10.161, 1.352, 14.994], [2.565, 10.293, 15.962], [1.592, 6.407, 18.497], [5.098, 6.075, 15.678], [-0.188, 8.71, 18.35], [8.531, 6.957, 16.499], [4.536, 1.104, 18.697], [1.281, 5.324, 15.438], [8.193, 0.736, 20.325], [9.964, 10.265, 17.242], [2.67, 5.201, 13.109], [-0.161, 7.504, 16.879], [8.918, 0.956, 16.254], [6.31, 8.586, 18.42], [3.336, 7.004, 15.675], [8.287, 9.804, 21.965], [8.272, 4.03, 17.326], [3.116, 8.776, 14.651], [0.503, 0.293, 11.5], [7.697, 10.395, 15.187], [8.666, 5.305, 15.764], [4.835, 9.788, 22.118], [6.6, 4.876, 20.328], [6.402, 9.95, 20.129], [6.051, 1.885, 17.832], [1.592, 1.253, 18.409], [7.667, 0.873, 18.091], [8.479, 5.804, 18.364], [5.48, 4.419, 15.047], [2.229, 5.459, 17.108], [1.591, 9.056, 18.412], [1.665, 1.19, 14.718], [8.391, 7.939, 14.876], [4.964, 2.065, 22.329], [5.904, 2.451, 14.721], [6.292, 3.672, 17.929]]}, "run_times": ["melt and quench of 2 cells with the learned potential PET-MAD, 64 runs (180 atoms): 2,372 to 5,645 s each on 4 vCPUs (AMD EPYC, Intel Xeon).", "r²SCAN relaxation, 128 runs (180 atoms): 135 to 1,018 s each on 16 vCPUs (AMD EPYC, Intel Xeon).", "HSE06 single point, 4 runs (180 atoms): 771 to 895 s each on 16 vCPUs (AMD EPYC)."]}